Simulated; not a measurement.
{"formula": "La2Zn3InGa4", "space_group": "P-4m2", "property": "plasma frequency and Fermi velocity", "method": {"name": "r²SCAN", "program": "The DFT code and BoltzTraP2 26.3.1", "known_error": "In our tests on 28 metals, its plasma frequencies missed the measured ones by 13% in the median and were mostly too high, most of all in the magnets Fe and FeSn, at 1.7 and 2.6 times the measured."}, "notes": ["BoltzTraP2 interpolated the bands from 1650 irreducible k-points. The sums over the Fermi surface are at 300 K, without spin–orbit coupling. The plasma frequency is Drude's, unscreened. All electrons are taken to have one mean free path λ, which isn't calculated. Correlations that make electrons heavier are left out."], "values": {"plasma_frequency_eV": 3.98, "rms_fermi_velocity_1e5_m_per_s": 6.55, "resistivity_times_mean_free_path_1e-16_ohm_m2": 23.2, "lowest_plasma_frequency_eV": 2.59, "highest_plasma_frequency_eV": 4.52, "resistivity_times_mean_free_path_along_best_axis_1e-16_ohm_m2": 19.3, "resistivity_times_mean_free_path_along_worst_axis_1e-16_ohm_m2": 39.5}, "structure": {"cell": {"a": 4.34, "c": 10.836}, "sites": [["La", "2g", 0, 0.5, 0.2591], ["Zn", "1a", 0, 0, 0], ["Zn", "2g", 0, 0.5, 0.6269], ["In", "1b", 0.5, 0.5, 0], ["Ga", "1c", 0.5, 0.5, 0.5], ["Ga", "1d", 0, 0, 0.5], ["Ga", "2g", 0, 0.5, 0.8524]], "relaxed_in": "r²SCAN", "starting_structure": "a calculated one from the Alexandria database"}, "ground_state": {"method": "r²SCAN", "program": "dft", "energy_above_hull_meV_per_atom": 13, "magnetic_order": "none"}, "notes_on_the_results": {"notes": ["The plasma frequency is 4.52 eV in the ab plane and 2.59 along c, with a root mean square of 3.98. On their own k-mesh, these sums have 0.29 states per eV and atom at the Fermi level.", "The resistivity times λ is 19.3 × 10⁻¹⁶ Ω m² in the ab plane and 39.5 along c, with a harmonic mean of 23.2."]}, "run_times": {"this_property": ["r²SCAN single point with band energies (10 atoms, 256 k-points, bands at 50 k-points): 20 s on 4 vCPUs (AMD EPYC).", "r²SCAN single point with band energies, 8 runs (10 atoms, 256 k-points): from 12 s (bands at 105 k-points) to 78 s (bands at 1,650 k-points) on 16 vCPUs (AMD EPYC), summing to 4.4 min.", "BoltzTraP2, band interpolation and Boltzmann transport, 5 runs (10 atoms): from 9 s (6 bands, 50 irreducible k-points) to 30 s (6 bands, 1,650 irreducible k-points) on 4 vCPUs (AMD EPYC), summing to 72 s.", "Together these used 76 vCPU-minutes."]}}